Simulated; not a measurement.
{"formula": "NbFeNi", "space_group": "Imma", "property": "orbital make-up of the electronic states", "method": {"name": "r²SCAN, with Löwdin's projections of the states", "program": "our DFT code", "known_error": "In our tests on 61 crystals, our DFT code and VASP agreed within 0.05 eV on a centre and 1 point on a share nine times in ten, but another choice of orbitals often changes a share by 10 to 60% of itself, and typically moves a centre by 0.1 eV, or by 0.3 for an early metal's d and 0.7 for a metal's p."}, "notes": ["Our DFT code projects the states on free atoms' orbitals, made orthogonal by Löwdin's method, and our own script averages over energy, so counts and shares are approximate.", "A shell's centre is the mean energy of the middle 80% of its filled states, over all its element's atoms, and its marks are the means around their 10% and 90% points. Its count includes its share of the bonds, so a formally empty shell has one too.", "Energies are from the Fermi level, and states are counted down to −12 eV, or −17 for Nb 4d. A shell may have gaps between its marks, so its centre is a mean and needn't be a level. Weight in a distant band can pull a mark far out, and the centre too.", "Densities of states are of both spins, and are converged to about 5%, except beside narrow peaks and in dips. Those at the Fermi level are averaged over about 0.1 eV, so beside a steep edge they take in its tail.", "The rest of the states lies in shells that aren't named, such as most elements' outer s, or in no orbital, as between the atoms. Most metals' empty p shells aren't projected on, so their neighbours' counts and shares take in part of that weight.", "The remaining notes are on the crystal's structure and ground state.", "r²SCAN puts the magnetic metals Cr, Fe and Co too low in energy beside many of their compounds, so one that has been made can seem unstable, most of all where that element is among its competing phases.", "r²SCAN can give a metal moments that are too large, or that the real one lacks, and can choose the wrong order."], "caution": "The crystal's structure or ground state is in some doubt; see the notes after the results.", "structure": {"cell": {"a": 4.764, "b": 4.837, "c": 6.862}, "sites": [["Nb", "4e", 0, 0.25, 0.6236], ["Fe", "4c", 0.25, 0.25, 0.25], ["Ni", "4a", 0, 0, 0]], "relaxed_in": "r²SCAN", "starting_structure": "a calculated one from the Alexandria database"}, "values": {"filled_shells": {"Nb 4d": {"electrons_per_atom": 4.4, "centre_eV": -2.36, "lower_mark_eV": -4.8, "upper_mark_eV": -0.3}, "Fe 3d": {"electrons_per_atom": 6.7, "centre_eV": -2.9, "lower_mark_eV": -4.7, "upper_mark_eV": -0.8}, "Ni 3d": {"electrons_per_atom": 8.8, "centre_eV": -2.47, "lower_mark_eV": -4.0, "upper_mark_eV": -0.9}}, "states_at_the_fermi_level_per_eV_per_atom": 1.27, "mean_states_per_eV_per_atom_in_ranges_from_the_fermi_level": {"−1.5 to 0 eV": 1.12, "−0.3 to 0 eV": 1.22, "0 to 0.3 eV": 1.2, "0 to 1.5 eV": 0.98}, "shares_at_the_fermi_level_percent": {"Nb 4d": 41, "Ni 3d": 28, "Fe 3d": 22, "the rest": 9}, "states_at_the_fermi_level_per_eV_per_atom_of_its_element": {"Nb 4d": 1.57, "Fe 3d": 0.84, "Ni 3d": 1.07}}, "ground_state": {"method": "r²SCAN", "program": "our DFT code", "energy_above_hull_meV_per_atom": 64, "magnetic_order": "antiferromagnetic"}, "notes_on_the_results": {"notes": ["Within 1.5 eV of the Fermi level the density of states, per eV and atom and averaged over about 0.1 eV, is highest (1.58) at −1.40 eV. Within 1.5 eV of the Fermi level it is lowest (0.67) at +1.45 eV.", "The remaining notes are on the crystal's structure and ground state.", "In its magnetic order, a distortion strains the crystal by up to 0.2%, which is averaged out in the structure that is given."]}, "run_times": {"this_property": ["Our DFT code, r²SCAN single point with density of states (12 atoms, 9×9×9 k-mesh, 16×16×16 k-mesh for the density of states, spin-polarised): 12 min on 16 vCPUs (AMD EPYC)."]}}